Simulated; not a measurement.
{"material": "amorphous Sm₀.₇Si₀.₃O₁.₆₅ on GaN", "family": "amorphous insulators on GaN and silicon carbide", "design": {"channel": "GaN", "host": "Sm", "guest": "Si", "share": 0.3, "nitrogen": 0}, "what": "one periodic stack of amorphous Sm₀.₇Si₀.₃O₁.₆₅ and GaN(0001), with two interfaces", "formula": "Ga120Sm28H18N120O75Si12", "method": "Quenched from the melt with the learned potential PET-MAD, and partly relaxed in r²SCAN (our DFT code) with the channel's inner planes held. The barriers use this stack's line-up, HSE06 edges for the channel, and dielectric-dependent PBE0 edges for the vibrating glass. The channel is two mirrored halves, whose backs are capped with hydrogen and face each other across a gap.", "check_against_measurements": {"summary": "Barriers for holes were compared with 18 photoemission values from three groups, mostly of simple oxides on GaN. A change of insulator within one group's values was 0.63 eV off, against 1.03 eV for predicting no change, but among the metal oxides alone it was hardly better than predicting no change. Barriers for electrons failed the same check (1.6 eV off, no better than no change), and oxynitrides, the interface's own dipole and the other properties are unchecked.", "properties": {"barrier for holes": {"bar": "missed, with an error in a change of 0.63 eV, where 0.5 was allowed and predicting no change gives 1.03", "least_change_taken_as_resolved": "0.65 eV"}}, "failed": {"barrier for electrons": "an error in a change of 1.63 eV, against a bar of 0.50 and 1.60 for predicting no change"}}, "known_limit": "Against 12 measured cases on GaN and SiC, ten of this method's conduction edges were within about 0.8 eV, as often high as low. MgO's was about 3 eV too low, and that of an oxide of Al and Ti 1.5 eV too high. So a change in the barrier for electrons between insulators was no better than predicting none. Where our DFT code holds a lanthanide's 4f shell in the core, it uses pslibrary's PAW files with an added f projector. That projector was set by agreement with VASP, so a repeat in VASP isn't wholly independent.", "caveats": ["The learned potential treated Sm as Y. DFT has Sm with its 4f shell in the core, so the edges leave out any 4f levels.", "By our own rule, a cell is partly crystallised if its cations' strongest Bragg peak is over half a perfect crystal's. Glassy ones have 0.15 to 0.4 of it, and some lie between.", "The hybrid's gaps of these glasses can miss those of real films by about 2 eV either way. Silica's is 9.9 eV against a measured 8.9 (Afanas'ev and Stesmans, 2000), and MgO's barriers on GaN are 2.3 eV for holes and 0.1 for electrons, against a measured 1.2 and 2.8 (Supardan and colleagues, 2019)."], "quench_ps": 13.8, "partly_crystallised": false, "strongest_bragg_peak_of_the_cations": 0.265, "barriers_ev": {"electrons": 2.146, "holes": 0.803}, "r2scan_gap_at_one_k_point_ev": 2.317, "largest_force_left_ev_angstrom": 0.079, "structure_from_learned_potential": {"lattice_angstrom": [[9.567, 5.524, 0.0], [-9.567, 5.524, 0.0], [0.0, 0.0, 45.399]], "sites_fractional": [["Ga", 0.0086, 0.5026, 0.6157], ["Ga", 0.1694, 0.8371, 0.6188], ["Ga", 0.0041, 0.0033, 0.6174], ["Ga", 0.1722, 0.3311, 0.621], ["Ga", 0.3371, 0.6717, 0.6178], ["Ga", 0.3434, 0.1713, 0.6187], ["Ga", 0.5025, 0.5028, 0.6161], ["Ga", 0.6714, 0.8342, 0.6188], ["Ga", 0.515, 0.0105, 0.6211], ["Ga", 0.6738, 0.3382, 0.6154], ["Ga", 0.8389, 0.6697, 0.6168], ["Ga", 0.84, 0.1713, 0.6169], ["N", 0.1713, 0.6726, 0.6034], ["N", 0.3422, 0.0025, 0.6053], ["N", 0.1729, 0.1671, 0.6046], ["N", 0.3328, 0.5013, 0.6039], ["N", 0.5075, 0.8395, 0.6051], ["N", 0.5066, 0.3368, 0.603], ["N", 0.6726, 0.6704, 0.6038], ["N", 0.8369, 0.0018, 0.6035], ["N", 0.6743, 0.1721, 0.6037], ["N", 0.8399, 0.504, 0.6023], ["N", 0.0038, 0.8375, 0.604], ["N", 0.0086, 0.3343, 0.6041], ["Ga", 0.1676, 0.668, 0.5607], ["Ga", 0.335, 0.0003, 0.5619], ["Ga", 0.1677, 0.1673, 0.5613], ["Ga", 0.3321, 0.4997, 0.5611], ["Ga", 0.5012, 0.8347, 0.5616], ["Ga", 0.5003, 0.3334, 0.5604], ["Ga", 0.6675, 0.6677, 0.5607], ["Ga", 0.8335, 0.9997, 0.5608], ["Ga", 0.6669, 0.1664, 0.5606], ["Ga", 0.834, 0.5006, 0.56], ["Ga", 0.0009, 0.8341, 0.5608], ["Ga", 0.0018, 0.3331, 0.561], ["N", 0.0, 0.5, 0.5467], ["N", 0.1667, 0.8333, 0.5467], ["N", 0.0, 0.0, 0.5467], ["N", 0.1667, 0.3333, 0.5467], ["N", 0.3333, 0.6667, 0.5467], ["N", 0.3333, 0.1667, 0.5467], ["N", 0.5, 0.5, 0.5467], ["N", 0.6667, 0.8333, 0.5467], ["N", 0.5, 0.0, 0.5467], ["N", 0.6667, 0.3333, 0.5467], ["N", 0.8333, 0.6667, 0.5467], ["N", 0.8333, 0.1667, 0.5467], ["Ga", 0.0, 0.5, 0.5036], ["Ga", 0.1667, 0.8333, 0.5036], ["Ga", 0.0, 0.0, 0.5036], ["Ga", 0.1667, 0.3333, 0.5036], ["Ga", 0.3333, 0.6667, 0.5036], ["Ga", 0.3333, 0.1667, 0.5036], ["Ga", 0.5, 0.5, 0.5036], ["Ga", 0.6667, 0.8333, 0.5036], ["Ga", 0.5, 0.0, 0.5036], ["Ga", 0.6667, 0.3333, 0.5036], ["Ga", 0.8333, 0.6667, 0.5036], ["Ga", 0.8333, 0.1667, 0.5036], ["N", 0.1667, 0.6667, 0.4895], ["N", 0.3333, 1.0, 0.4895], ["N", 0.1667, 0.1667, 0.4895], ["N", 0.3333, 0.5, 0.4895], ["N", 0.5, 0.8333, 0.4895], ["N", 0.5, 0.3333, 0.4895], ["N", 0.6667, 0.6667, 0.4895], ["N", 0.8333, 1.0, 0.4895], ["N", 0.6667, 0.1667, 0.4895], ["N", 0.8333, 0.5, 0.4895], ["N", 0.0, 0.8333, 0.4895], ["N", 1.0, 0.3333, 0.4895], ["Ga", 0.1667, 0.6667, 0.4464], ["Ga", 0.3333, 1.0, 0.4464], ["Ga", 0.1667, 0.1667, 0.4464], ["Ga", 0.3333, 0.5, 0.4464], ["Ga", 0.5, 0.8333, 0.4464], ["Ga", 0.5, 0.3333, 0.4464], ["Ga", 0.6667, 0.6667, 0.4464], ["Ga", 0.8333, 1.0, 0.4464], ["Ga", 0.6667, 0.1667, 0.4464], ["Ga", 0.8333, 0.5, 0.4464], ["Ga", 0.0, 0.8333, 0.4464], ["Ga", 1.0, 0.3333, 0.4464], ["N", 0.0, 0.5, 0.4323], ["N", 0.1667, 0.8333, 0.4323], ["N", 0.0, 0.0, 0.4323], ["N", 0.1667, 0.3333, 0.4323], ["N", 0.3333, 0.6667, 0.4323], ["N", 0.3333, 0.1667, 0.4323], ["N", 0.5, 0.5, 0.4323], ["N", 0.6667, 0.8333, 0.4323], ["N", 0.5, 0.0, 0.4323], ["N", 0.6667, 0.3333, 0.4323], ["N", 0.8333, 0.6667, 0.4323], ["N", 0.8333, 0.1667, 0.4323], ["Ga", 0.0, 0.5, 0.3892], ["Ga", 0.1667, 0.8333, 0.3892], ["Ga", 0.0, 0.0, 0.3892], ["Ga", 0.1667, 0.3333, 0.3892], ["Ga", 0.3333, 0.6667, 0.3892], ["Ga", 0.3333, 0.1667, 0.3892], ["Ga", 0.5, 0.5, 0.3892], ["Ga", 0.6667, 0.8333, 0.3892], ["Ga", 0.5, 0.0, 0.3892], ["Ga", 0.6667, 0.3333, 0.3892], ["Ga", 0.8333, 0.6667, 0.3892], ["Ga", 0.8333, 0.1667, 0.3892], ["N", 0.1667, 0.6667, 0.3751], ["N", 0.3333, 1.0, 0.3751], ["N", 0.1667, 0.1667, 0.3751], ["N", 0.3333, 0.5, 0.3751], ["N", 0.5, 0.8333, 0.3751], ["N", 0.5, 0.3333, 0.3751], ["N", 0.6667, 0.6667, 0.3751], ["N", 0.8333, 1.0, 0.3751], ["N", 0.6667, 0.1667, 0.3751], ["N", 0.8333, 0.5, 0.3751], ["N", 0.0, 0.8333, 0.3751], ["N", 1.0, 0.3333, 0.3751], ["H", 0.3333, 1.0, 0.3526], ["H", 0.1667, 0.1667, 0.3526], ["H", 0.3333, 0.5, 0.3526], ["H", 0.5, 0.8333, 0.3526], ["H", 0.6667, 0.6667, 0.3526], ["H", 0.6667, 0.1667, 0.3526], ["H", 0.8333, 0.5, 0.3526], ["H", 0.0, 0.8333, 0.3526], ["H", 1.0, 0.3333, 0.3526], ["Ga", 0.995, 0.4965, 0.0009], ["Ga", 0.1588, 0.8329, 0.9993], ["Ga", 0.9894, 0.9949, 0.0019], ["Ga", 0.1616, 0.3298, 0.0043], ["Ga", 0.326, 0.6644, 0.0023], ["Ga", 0.3259, 0.1613, 0.9992], ["Ga", 0.4915, 0.5024, 0.9991], ["Ga", 0.6601, 0.8303, 0.0012], ["Ga", 0.4959, 0.9987, 0.9991], ["Ga", 0.6621, 0.3331, 0.9988], ["Ga", 0.8256, 0.6615, 0.9973], ["Ga", 0.828, 0.1655, 0.0018], ["N", 0.1594, 0.6672, 0.014], ["N", 0.3289, 0.9973, 0.0136], ["N", 0.1601, 0.1606, 0.0144], ["N", 0.3279, 0.4991, 0.016], ["N", 0.4938, 0.8313, 0.014], ["N", 0.4924, 0.3319, 0.0123], ["N", 0.6619, 0.6649, 0.0138], ["N", 0.8246, 0.9983, 0.0156], ["N", 0.6611, 0.166, 0.0137], ["N", 0.8295, 0.4984, 0.0136], ["N", 0.991, 0.8286, 0.0138], ["N", 0.9931, 0.3297, 0.0157], ["Ga", 0.1655, 0.6671, 0.0573], ["Ga", 0.3329, 0.9995, 0.0568], ["Ga", 0.1664, 0.1653, 0.0576], ["Ga", 0.3341, 0.5005, 0.0582], ["Ga", 0.4996, 0.8335, 0.0573], ["Ga", 0.4991, 0.3334, 0.0562], ["Ga", 0.6667, 0.6663, 0.0568], ["Ga", 0.8323, 0.9999, 0.058], ["Ga", 0.6657, 0.1668, 0.057], ["Ga", 0.8327, 0.5002, 0.0567], ["Ga", 0.9984, 0.8317, 0.0569], ["Ga", 0.9987, 0.333, 0.0582], ["N", 0.0, 0.5, 0.0713], ["N", 0.1667, 0.8333, 0.0713], ["N", 0.0, 0.0, 0.0713], ["N", 0.1667, 0.3333, 0.0713], ["N", 0.3333, 0.6667, 0.0713], ["N", 0.3333, 0.1667, 0.0713], ["N", 0.5, 0.5, 0.0713], ["N", 0.6667, 0.8333, 0.0713], ["N", 0.5, 0.0, 0.0713], ["N", 0.6667, 0.3333, 0.0713], ["N", 0.8333, 0.6667, 0.0713], ["N", 0.8333, 0.1667, 0.0713], ["Ga", 0.0, 0.5, 0.1144], ["Ga", 0.1667, 0.8333, 0.1144], ["Ga", 0.0, 0.0, 0.1144], ["Ga", 0.1667, 0.3333, 0.1144], ["Ga", 0.3333, 0.6667, 0.1144], ["Ga", 0.3333, 0.1667, 0.1144], ["Ga", 0.5, 0.5, 0.1144], ["Ga", 0.6667, 0.8333, 0.1144], ["Ga", 0.5, 0.0, 0.1144], ["Ga", 0.6667, 0.3333, 0.1144], ["Ga", 0.8333, 0.6667, 0.1144], ["Ga", 0.8333, 0.1667, 0.1144], ["N", 0.1667, 0.6667, 0.1285], ["N", 0.3333, 1.0, 0.1285], ["N", 0.1667, 0.1667, 0.1285], ["N", 0.3333, 0.5, 0.1285], ["N", 0.5, 0.8333, 0.1285], ["N", 0.5, 0.3333, 0.1285], ["N", 0.6667, 0.6667, 0.1285], ["N", 0.8333, 1.0, 0.1285], ["N", 0.6667, 0.1667, 0.1285], ["N", 0.8333, 0.5, 0.1285], ["N", 0.0, 0.8333, 0.1285], ["N", 1.0, 0.3333, 0.1285], ["Ga", 0.1667, 0.6667, 0.1716], ["Ga", 0.3333, 1.0, 0.1716], ["Ga", 0.1667, 0.1667, 0.1716], ["Ga", 0.3333, 0.5, 0.1716], ["Ga", 0.5, 0.8333, 0.1716], ["Ga", 0.5, 0.3333, 0.1716], ["Ga", 0.6667, 0.6667, 0.1716], ["Ga", 0.8333, 1.0, 0.1716], ["Ga", 0.6667, 0.1667, 0.1716], ["Ga", 0.8333, 0.5, 0.1716], ["Ga", 0.0, 0.8333, 0.1716], ["Ga", 1.0, 0.3333, 0.1716], ["N", 0.0, 0.5, 0.1857], ["N", 0.1667, 0.8333, 0.1857], ["N", 0.0, 0.0, 0.1857], ["N", 0.1667, 0.3333, 0.1857], ["N", 0.3333, 0.6667, 0.1857], ["N", 0.3333, 0.1667, 0.1857], ["N", 0.5, 0.5, 0.1857], ["N", 0.6667, 0.8333, 0.1857], ["N", 0.5, 0.0, 0.1857], ["N", 0.6667, 0.3333, 0.1857], ["N", 0.8333, 0.6667, 0.1857], ["N", 0.8333, 0.1667, 0.1857], ["Ga", 0.0, 0.5, 0.2288], ["Ga", 0.1667, 0.8333, 0.2288], ["Ga", 0.0, 0.0, 0.2288], ["Ga", 0.1667, 0.3333, 0.2288], ["Ga", 0.3333, 0.6667, 0.2288], ["Ga", 0.3333, 0.1667, 0.2288], ["Ga", 0.5, 0.5, 0.2288], ["Ga", 0.6667, 0.8333, 0.2288], ["Ga", 0.5, 0.0, 0.2288], ["Ga", 0.6667, 0.3333, 0.2288], ["Ga", 0.8333, 0.6667, 0.2288], ["Ga", 0.8333, 0.1667, 0.2288], ["N", 0.1667, 0.6667, 0.2429], ["N", 0.3333, 1.0, 0.2429], ["N", 0.1667, 0.1667, 0.2429], ["N", 0.3333, 0.5, 0.2429], ["N", 0.5, 0.8333, 0.2429], ["N", 0.5, 0.3333, 0.2429], ["N", 0.6667, 0.6667, 0.2429], ["N", 0.8333, 1.0, 0.2429], ["N", 0.6667, 0.1667, 0.2429], ["N", 0.8333, 0.5, 0.2429], ["N", 0.0, 0.8333, 0.2429], ["N", 1.0, 0.3333, 0.2429], ["H", 0.3333, 1.0, 0.2654], ["H", 0.1667, 0.1667, 0.2654], ["H", 0.3333, 0.5, 0.2654], ["H", 0.5, 0.8333, 0.2654], ["H", 0.6667, 0.6667, 0.2654], ["H", 0.6667, 0.1667, 0.2654], ["H", 0.8333, 0.5, 0.2654], ["H", 0.0, 0.8333, 0.2654], ["H", 1.0, 0.3333, 0.2654], ["O", 0.8394, 0.1471, 0.6577], ["O", 0.6416, 0.4985, 0.7752], ["O", 0.4173, 0.7836, 0.7187], ["O", 0.8565, 0.6469, 0.6576], ["O", 0.8936, 0.7015, 0.8826], ["O", 0.9145, 0.5055, 0.8504], ["Sm", 0.5312, 0.3696, 0.6851], ["Sm", 0.8104, 0.3108, 0.9284], ["O", 0.9859, 0.4921, 0.6558], ["Sm", 0.8296, 0.1071, 0.7671], ["O", 0.9863, 0.01, 0.6597], ["O", 0.8306, 0.9817, 0.9136], ["Si", 0.8119, 0.9983, 0.9483], ["O", 0.2496, 0.5043, 0.7283], ["O", 0.0165, 0.468, 0.9607], ["O", 0.862, 0.5205, 0.7022], ["O", 0.4421, 0.8437, 0.828], ["Sm", 0.8927, 0.8033, 0.9242], ["O", 0.1516, 0.681, 0.7156], ["Sm", 0.8774, 0.0911, 0.8694], ["Sm", 0.4767, 0.8749, 0.7676], ["O", 0.9637, 0.5463, 0.7798], ["O", 0.1865, 0.3188, 0.6614], ["Si", 0.1665, 0.4871, 0.9502], ["Sm", 0.0767, 0.4458, 0.7678], ["Sm", 0.5934, 0.4534, 0.9315], ["O", 0.1411, 0.8514, 0.959], ["Sm", 0.4347, 0.477, 0.7538], ["O", 0.3346, 0.6809, 0.6581], ["O", 0.4106, 0.122, 0.8498], ["Si", 0.6108, 0.9221, 0.8311], ["O", 0.1655, 0.3469, 0.9639], ["O", 0.6223, 0.2894, 0.7194], ["O", 0.267, 0.6702, 0.7678], ["O", 0.3325, 0.9797, 0.9157], ["O", 0.2021, 0.4737, 0.9166], ["O", 0.7052, 0.3622, 0.6575], ["O", 0.5706, 0.7267, 0.7531], ["O", 0.7088, 0.4357, 0.8888], ["Sm", 0.1963, 0.1208, 0.6891], ["Sm", 0.0791, 0.4434, 0.8748], ["Si", 0.5708, 0.3678, 0.7994], ["O", 0.3487, 0.2813, 0.7188], ["O", 0.3739, 0.9907, 0.7767], ["O", 0.0471, 0.952, 0.7218], ["Sm", 0.1903, 0.2372, 0.9239], ["O", 0.4782, 0.8673, 0.9067], ["Si", 0.2219, 0.9891, 0.9385], ["O", 0.8169, 0.0165, 0.7049], ["O", 0.4182, 0.2716, 0.783], ["O", 0.8245, 0.1457, 0.9591], ["O", 0.543, 0.5512, 0.711], ["O", 0.8605, 0.7156, 0.7381], ["Sm", 0.3565, 0.8765, 0.6816], ["Sm", 0.4304, 0.1432, 0.7425], ["O", 0.4947, 0.9921, 0.9592], ["O", 0.7981, 0.6808, 0.823], ["Sm", 0.6456, 0.2496, 0.8533], ["Sm", 0.655, 0.6183, 0.8607], ["O", 0.9248, 0.1413, 0.8211], ["Si", 0.0851, 0.2434, 0.8111], ["O", 0.6635, 0.9453, 0.7968], ["O", 0.2909, 0.1336, 0.9585], ["O", 0.4683, 0.5779, 0.7987], ["O", 0.1658, 0.8612, 0.8364], ["O", 0.9434, 0.9865, 0.9621], ["O", 0.4826, 0.5257, 0.9593], ["Si", 0.2701, 0.6627, 0.7317], ["O", 0.6058, 0.1475, 0.9094], ["Sm", 0.0252, 0.7588, 0.6979], ["O", 0.9654, 0.5211, 0.907], ["Sm", 0.6903, 0.74, 0.7928], ["O", 0.6652, 0.8202, 0.8441], ["O", 0.5015, 0.5089, 0.6556], ["O", 0.1123, 0.0007, 0.9166], ["Sm", 0.9873, 0.6836, 0.8164], ["O", 0.3935, 0.3172, 0.9069], ["O", 0.1921, 0.1942, 0.8224], ["Si", 0.842, 0.0091, 0.6698], ["O", 0.1112, 0.2411, 0.8792], ["O", 0.5459, 0.0335, 0.6618], ["O", 0.8831, 0.3065, 0.7423], ["O", 0.2261, 0.6562, 0.8629], ["O", 0.6681, 0.0609, 0.8502], ["Sm", 0.3361, 0.5125, 0.681], ["O", 0.1361, 0.4094, 0.82], ["Sm", 0.483, 0.6887, 0.9273], ["Sm", 0.6918, 0.7729, 0.7161], ["O", 0.7109, 0.8561, 0.6598], ["O", 0.6724, 0.3415, 0.9587], ["O", 0.8507, 0.9202, 0.7609], ["O", 0.6673, 0.8584, 0.9595], ["O", 0.6282, 0.0513, 0.741], ["Sm", 0.2579, 0.0381, 0.8077], ["O", 0.6641, 0.2925, 0.8014], ["O", 0.4207, 0.5247, 0.8632], ["O", 0.3688, 0.1929, 0.6586], ["O", 0.1623, 0.8476, 0.6593], ["O", 0.0548, 0.8805, 0.7807], ["Sm", 0.7244, 0.1734, 0.7014], ["O", 0.6501, 0.6621, 0.9089], ["O", 0.8063, 0.6473, 0.9575], ["O", 0.2983, 0.6352, 0.9617], ["O", 0.3042, 0.0054, 0.7085], ["Si", 0.8534, 0.5006, 0.6671], ["Sm", 0.3443, 0.6071, 0.8302], ["Sm", 0.3212, 0.8801, 0.8664], ["O", 0.0714, 0.2448, 0.7751], ["Si", 0.8779, 0.5479, 0.8821], ["O", 0.8661, 0.2638, 0.8844], ["Sm", 0.7954, 0.4635, 0.7484], ["Si", 0.9667, 0.8756, 0.7521], ["O", 0.5576, 0.4031, 0.8344], ["Sm", 0.3455, 0.2977, 0.8599], ["Si", 0.4912, 0.0031, 0.924]]}, "structure_after_r2scan": {"lattice_angstrom": [[9.567, 5.524, 0.0], [-9.567, 5.524, 0.0], [0.0, 0.0, 45.399]], "sites_fractional": [["Ga", 0.009, 0.5036, 0.615], ["Ga", 0.1683, 0.8386, 0.6173], ["Ga", 0.0032, 0.0016, 0.6159], ["Ga", 0.1709, 0.3307, 0.6196], ["Ga", 0.3372, 0.6733, 0.6162], ["Ga", 0.3449, 0.1723, 0.6188], ["Ga", 0.5023, 0.5043, 0.6154], ["Ga", 0.6711, 0.8358, 0.6185], ["Ga", 0.5177, 0.012, 0.6198], ["Ga", 0.6734, 0.3371, 0.6149], ["Ga", 0.8378, 0.6687, 0.6159], ["Ga", 0.8409, 0.1725, 0.6155], ["N", 0.1704, 0.6737, 0.6026], ["N", 0.3438, 0.004, 0.6049], ["N", 0.1735, 0.1664, 0.6041], ["N", 0.3323, 0.5016, 0.6032], ["N", 0.5086, 0.8406, 0.6042], ["N", 0.5074, 0.3382, 0.6028], ["N", 0.6728, 0.6724, 0.6034], ["N", 0.8368, 0.0023, 0.6028], ["N", 0.6756, 0.1732, 0.6026], ["N", 0.8395, 0.5034, 0.6019], ["N", 0.0017, 0.836, 0.6028], ["N", 0.0089, 0.3362, 0.6032], ["Ga", 0.1673, 0.668, 0.5603], ["Ga", 0.3354, 0.0009, 0.5618], ["Ga", 0.1681, 0.1672, 0.5612], ["Ga", 0.332, 0.4996, 0.5608], ["Ga", 0.5016, 0.835, 0.5612], ["Ga", 0.5003, 0.3334, 0.5604], ["Ga", 0.6677, 0.6681, 0.5606], ["Ga", 0.8332, 0.9995, 0.5604], ["Ga", 0.667, 0.1666, 0.5602], ["Ga", 0.8339, 0.5004, 0.5598], ["Ga", 0.0004, 0.8337, 0.5603], ["Ga", 0.0018, 0.3336, 0.5605], ["N", 0.0, 0.5, 0.5467], ["N", 0.1667, 0.8333, 0.5467], ["N", 0.0, 0.0, 0.5467], ["N", 0.1667, 0.3333, 0.5467], ["N", 0.3333, 0.6667, 0.5467], ["N", 0.3333, 0.1667, 0.5467], ["N", 0.5, 0.5, 0.5467], ["N", 0.6667, 0.8333, 0.5467], ["N", 0.5, 0.0, 0.5467], ["N", 0.6667, 0.3333, 0.5467], ["N", 0.8333, 0.6667, 0.5467], ["N", 0.8333, 0.1667, 0.5467], ["Ga", 0.0, 0.5, 0.5036], ["Ga", 0.1667, 0.8333, 0.5036], ["Ga", 0.0, 0.0, 0.5036], ["Ga", 0.1667, 0.3333, 0.5036], ["Ga", 0.3333, 0.6667, 0.5036], ["Ga", 0.3333, 0.1667, 0.5036], ["Ga", 0.5, 0.5, 0.5036], ["Ga", 0.6667, 0.8333, 0.5036], ["Ga", 0.5, 0.0, 0.5036], ["Ga", 0.6667, 0.3333, 0.5036], ["Ga", 0.8333, 0.6667, 0.5036], ["Ga", 0.8333, 0.1667, 0.5036], ["N", 0.1667, 0.6667, 0.4895], ["N", 0.3333, 1.0, 0.4895], ["N", 0.1667, 0.1667, 0.4895], ["N", 0.3333, 0.5, 0.4895], ["N", 0.5, 0.8333, 0.4895], ["N", 0.5, 0.3333, 0.4895], ["N", 0.6667, 0.6667, 0.4895], ["N", 0.8333, 1.0, 0.4895], ["N", 0.6667, 0.1667, 0.4895], ["N", 0.8333, 0.5, 0.4895], ["N", 0.0, 0.8333, 0.4895], ["N", 1.0, 0.3333, 0.4895], ["Ga", 0.1667, 0.6667, 0.4464], ["Ga", 0.3333, 1.0, 0.4464], ["Ga", 0.1667, 0.1667, 0.4464], ["Ga", 0.3333, 0.5, 0.4464], ["Ga", 0.5, 0.8333, 0.4464], ["Ga", 0.5, 0.3333, 0.4464], ["Ga", 0.6667, 0.6667, 0.4464], ["Ga", 0.8333, 1.0, 0.4464], ["Ga", 0.6667, 0.1667, 0.4464], ["Ga", 0.8333, 0.5, 0.4464], ["Ga", 0.0, 0.8333, 0.4464], ["Ga", 1.0, 0.3333, 0.4464], ["N", 0.0, 0.5, 0.4323], ["N", 0.1667, 0.8333, 0.4323], ["N", 0.0, 0.0, 0.4323], ["N", 0.1667, 0.3333, 0.4323], ["N", 0.3333, 0.6667, 0.4323], ["N", 0.3333, 0.1667, 0.4323], ["N", 0.5, 0.5, 0.4323], ["N", 0.6667, 0.8333, 0.4323], ["N", 0.5, 0.0, 0.4323], ["N", 0.6667, 0.3333, 0.4323], ["N", 0.8333, 0.6667, 0.4323], ["N", 0.8333, 0.1667, 0.4323], ["Ga", 0.0, 0.5, 0.3892], ["Ga", 0.1667, 0.8333, 0.3892], ["Ga", 0.0, 0.0, 0.3892], ["Ga", 0.1667, 0.3333, 0.3892], ["Ga", 0.3333, 0.6667, 0.3892], ["Ga", 0.3333, 0.1667, 0.3892], ["Ga", 0.5, 0.5, 0.3892], ["Ga", 0.6667, 0.8333, 0.3892], ["Ga", 0.5, 0.0, 0.3892], ["Ga", 0.6667, 0.3333, 0.3892], ["Ga", 0.8333, 0.6667, 0.3892], ["Ga", 0.8333, 0.1667, 0.3892], ["N", 0.1667, 0.6667, 0.3751], ["N", 0.3333, 1.0, 0.3751], ["N", 0.1667, 0.1667, 0.3751], ["N", 0.3333, 0.5, 0.3751], ["N", 0.5, 0.8333, 0.3751], ["N", 0.5, 0.3333, 0.3751], ["N", 0.6667, 0.6667, 0.3751], ["N", 0.8333, 1.0, 0.3751], ["N", 0.6667, 0.1667, 0.3751], ["N", 0.8333, 0.5, 0.3751], ["N", 0.0, 0.8333, 0.3751], ["N", 1.0, 0.3333, 0.3751], ["H", 0.3333, 1.0, 0.3526], ["H", 0.1667, 0.1667, 0.3526], ["H", 0.3333, 0.5, 0.3526], ["H", 0.5, 0.8333, 0.3526], ["H", 0.6667, 0.6667, 0.3526], ["H", 0.6667, 0.1667, 0.3526], ["H", 0.8333, 0.5, 0.3526], ["H", 0.0, 0.8333, 0.3526], ["H", 1.0, 0.3333, 0.3526], ["Ga", 0.9938, 0.4954, 0.002], ["Ga", 0.1585, 0.8299, 0.9999], ["Ga", 0.9935, 0.9965, 0.0028], ["Ga", 0.1619, 0.3304, 0.005], ["Ga", 0.327, 0.6638, 0.0019], ["Ga", 0.3268, 0.1595, 0.9999], ["Ga", 0.4907, 0.5026, 0.0003], ["Ga", 0.6626, 0.8287, 0.0011], ["Ga", 0.4973, 0.9955, 0.9994], ["Ga", 0.6621, 0.3294, 0.0006], ["Ga", 0.8245, 0.6579, 0.9993], ["Ga", 0.8289, 0.1637, 0.0029], ["N", 0.1599, 0.6657, 0.0146], ["N", 0.33, 0.995, 0.0137], ["N", 0.1631, 0.1624, 0.015], ["N", 0.3269, 0.4991, 0.0166], ["N", 0.4957, 0.8288, 0.0141], ["N", 0.4924, 0.331, 0.0129], ["N", 0.662, 0.6636, 0.0148], ["N", 0.8272, 0.997, 0.016], ["N", 0.6611, 0.162, 0.0146], ["N", 0.8288, 0.4953, 0.0149], ["N", 0.9918, 0.8282, 0.0143], ["N", 0.9931, 0.3289, 0.0164], ["Ga", 0.1659, 0.667, 0.0574], ["Ga", 0.3332, 0.9992, 0.0568], ["Ga", 0.1668, 0.1658, 0.0579], ["Ga", 0.3338, 0.5008, 0.0584], ["Ga", 0.4998, 0.8331, 0.0571], ["Ga", 0.4988, 0.3333, 0.0565], ["Ga", 0.6666, 0.6665, 0.0572], ["Ga", 0.8323, 0.9995, 0.0582], ["Ga", 0.6656, 0.166, 0.0574], ["Ga", 0.8328, 0.4998, 0.0574], ["Ga", 0.9986, 0.8318, 0.0571], ["Ga", 0.9987, 0.333, 0.0585], ["N", 0.0, 0.5, 0.0713], ["N", 0.1667, 0.8333, 0.0713], ["N", 0.0, 0.0, 0.0713], ["N", 0.1667, 0.3333, 0.0713], ["N", 0.3333, 0.6667, 0.0713], ["N", 0.3333, 0.1667, 0.0713], ["N", 0.5, 0.5, 0.0713], ["N", 0.6667, 0.8333, 0.0713], ["N", 0.5, 0.0, 0.0713], ["N", 0.6667, 0.3333, 0.0713], ["N", 0.8333, 0.6667, 0.0713], ["N", 0.8333, 0.1667, 0.0713], ["Ga", 0.0, 0.5, 0.1144], ["Ga", 0.1667, 0.8333, 0.1144], ["Ga", 0.0, 0.0, 0.1144], ["Ga", 0.1667, 0.3333, 0.1144], ["Ga", 0.3333, 0.6667, 0.1144], ["Ga", 0.3333, 0.1667, 0.1144], ["Ga", 0.5, 0.5, 0.1144], ["Ga", 0.6667, 0.8333, 0.1144], ["Ga", 0.5, 0.0, 0.1144], ["Ga", 0.6667, 0.3333, 0.1144], ["Ga", 0.8333, 0.6667, 0.1144], ["Ga", 0.8333, 0.1667, 0.1144], ["N", 0.1667, 0.6667, 0.1285], ["N", 0.3333, 1.0, 0.1285], ["N", 0.1667, 0.1667, 0.1285], ["N", 0.3333, 0.5, 0.1285], ["N", 0.5, 0.8333, 0.1285], ["N", 0.5, 0.3333, 0.1285], ["N", 0.6667, 0.6667, 0.1285], ["N", 0.8333, 1.0, 0.1285], ["N", 0.6667, 0.1667, 0.1285], ["N", 0.8333, 0.5, 0.1285], ["N", 0.0, 0.8333, 0.1285], ["N", 1.0, 0.3333, 0.1285], ["Ga", 0.1667, 0.6667, 0.1716], ["Ga", 0.3333, 1.0, 0.1716], ["Ga", 0.1667, 0.1667, 0.1716], ["Ga", 0.3333, 0.5, 0.1716], ["Ga", 0.5, 0.8333, 0.1716], ["Ga", 0.5, 0.3333, 0.1716], ["Ga", 0.6667, 0.6667, 0.1716], ["Ga", 0.8333, 1.0, 0.1716], ["Ga", 0.6667, 0.1667, 0.1716], ["Ga", 0.8333, 0.5, 0.1716], ["Ga", 0.0, 0.8333, 0.1716], ["Ga", 1.0, 0.3333, 0.1716], ["N", 0.0, 0.5, 0.1857], ["N", 0.1667, 0.8333, 0.1857], ["N", 0.0, 0.0, 0.1857], ["N", 0.1667, 0.3333, 0.1857], ["N", 0.3333, 0.6667, 0.1857], ["N", 0.3333, 0.1667, 0.1857], ["N", 0.5, 0.5, 0.1857], ["N", 0.6667, 0.8333, 0.1857], ["N", 0.5, 0.0, 0.1857], ["N", 0.6667, 0.3333, 0.1857], ["N", 0.8333, 0.6667, 0.1857], ["N", 0.8333, 0.1667, 0.1857], ["Ga", 0.0, 0.5, 0.2288], ["Ga", 0.1667, 0.8333, 0.2288], ["Ga", 0.0, 0.0, 0.2288], ["Ga", 0.1667, 0.3333, 0.2288], ["Ga", 0.3333, 0.6667, 0.2288], ["Ga", 0.3333, 0.1667, 0.2288], ["Ga", 0.5, 0.5, 0.2288], ["Ga", 0.6667, 0.8333, 0.2288], ["Ga", 0.5, 0.0, 0.2288], ["Ga", 0.6667, 0.3333, 0.2288], ["Ga", 0.8333, 0.6667, 0.2288], ["Ga", 0.8333, 0.1667, 0.2288], ["N", 0.1667, 0.6667, 0.2429], ["N", 0.3333, 1.0, 0.2429], ["N", 0.1667, 0.1667, 0.2429], ["N", 0.3333, 0.5, 0.2429], ["N", 0.5, 0.8333, 0.2429], ["N", 0.5, 0.3333, 0.2429], ["N", 0.6667, 0.6667, 0.2429], ["N", 0.8333, 1.0, 0.2429], ["N", 0.6667, 0.1667, 0.2429], ["N", 0.8333, 0.5, 0.2429], ["N", 0.0, 0.8333, 0.2429], ["N", 1.0, 0.3333, 0.2429], ["H", 0.3333, 1.0, 0.2654], ["H", 0.1667, 0.1667, 0.2654], ["H", 0.3333, 0.5, 0.2654], ["H", 0.5, 0.8333, 0.2654], ["H", 0.6667, 0.6667, 0.2654], ["H", 0.6667, 0.1667, 0.2654], ["H", 0.8333, 0.5, 0.2654], ["H", 0.0, 0.8333, 0.2654], ["H", 1.0, 0.3333, 0.2654], ["O", 0.8481, 0.1548, 0.6558], ["O", 0.632, 0.5032, 0.7768], ["O", 0.4142, 0.7768, 0.7154], ["O", 0.8491, 0.6403, 0.6563], ["O", 0.8902, 0.6907, 0.883], ["O", 0.8819, 0.4804, 0.8519], ["Sm", 0.5421, 0.3888, 0.6858], ["Sm", 0.8043, 0.2987, 0.9291], ["O", 0.9899, 0.4965, 0.6552], ["Sm", 0.8386, 0.1077, 0.7663], ["O", 0.98, 0.0011, 0.6575], ["O", 0.8474, 0.9935, 0.9151], ["Si", 0.8245, 0.0013, 0.9499], ["O", 0.2367, 0.5062, 0.7283], ["O", 0.0081, 0.4688, 0.9618], ["O", 0.8497, 0.5091, 0.7011], ["O", 0.4321, 0.8587, 0.8261], ["Sm", 0.8877, 0.7905, 0.9267], ["O", 0.151, 0.684, 0.7106], ["Sm", 0.8768, 0.0802, 0.868], ["Sm", 0.4685, 0.8821, 0.7691], ["O", 0.9586, 0.5488, 0.7842], ["O", 0.1792, 0.3149, 0.6597], ["Si", 0.1569, 0.4872, 0.9513], ["Sm", 0.0779, 0.456, 0.7697], ["Sm", 0.5818, 0.4373, 0.9352], ["O", 0.1358, 0.8414, 0.9598], ["Sm", 0.4135, 0.4751, 0.7546], ["O", 0.3324, 0.6876, 0.6558], ["O", 0.4096, 0.1296, 0.8513], ["Si", 0.5987, 0.9213, 0.8306], ["O", 0.1575, 0.3484, 0.9649], ["O", 0.6162, 0.2841, 0.7211], ["O", 0.254, 0.6862, 0.7646], ["O", 0.3352, 0.9704, 0.9188], ["O", 0.1891, 0.4727, 0.9174], ["O", 0.7077, 0.3569, 0.6564], ["O", 0.5373, 0.7172, 0.7569], ["O", 0.6988, 0.4239, 0.8924], ["Sm", 0.1869, 0.1257, 0.6871], ["Sm", 0.0722, 0.4397, 0.8735], ["Si", 0.5589, 0.3706, 0.8004], ["O", 0.3437, 0.2925, 0.7173], ["O", 0.3621, 0.9977, 0.7768], ["O", 0.0386, 0.9558, 0.7229], ["Sm", 0.1591, 0.2128, 0.9265], ["O", 0.4698, 0.8495, 0.9065], ["Si", 0.2208, 0.9799, 0.9397], ["O", 0.8391, 0.0362, 0.7033], ["O", 0.4053, 0.2781, 0.7846], ["O", 0.8296, 0.1444, 0.9609], ["O", 0.535, 0.5669, 0.711], ["O", 0.8733, 0.7066, 0.7405], ["Sm", 0.3537, 0.8865, 0.6791], ["Sm", 0.4134, 0.1509, 0.7422], ["O", 0.5049, 0.9776, 0.96], ["O", 0.804, 0.6939, 0.8263], ["Sm", 0.6542, 0.2535, 0.8527], ["Sm", 0.653, 0.616, 0.8625], ["O", 0.9218, 0.1534, 0.8185], ["Si", 0.0863, 0.2534, 0.811], ["O", 0.6648, 0.9508, 0.7976], ["O", 0.2878, 0.1235, 0.9596], ["O", 0.45, 0.5612, 0.8022], ["O", 0.1467, 0.8925, 0.8419], ["O", 0.968, 0.0064, 0.9625], ["O", 0.4735, 0.5233, 0.9612], ["Si", 0.2626, 0.6665, 0.7294], ["O", 0.6014, 0.1287, 0.9096], ["Sm", 0.0143, 0.7639, 0.6967], ["O", 0.961, 0.5149, 0.9077], ["Sm", 0.6834, 0.7329, 0.7933], ["O", 0.6249, 0.7979, 0.8431], ["O", 0.5006, 0.5184, 0.6545], ["O", 0.1156, 0.9864, 0.9159], ["Sm", 0.9948, 0.6846, 0.8235], ["O", 0.3748, 0.3133, 0.911], ["O", 0.1819, 0.2003, 0.8257], ["Si", 0.8459, 0.0153, 0.6684], ["O", 0.1042, 0.2375, 0.8801], ["O", 0.5541, 0.0414, 0.66], ["O", 0.8822, 0.3101, 0.7432], ["O", 0.1833, 0.6637, 0.8556], ["O", 0.6637, 0.0535, 0.8513], ["Sm", 0.3269, 0.5155, 0.6804], ["O", 0.1349, 0.416, 0.8208], ["Sm", 0.4474, 0.6451, 0.9209], ["Sm", 0.6463, 0.8045, 0.7161], ["O", 0.7056, 0.8669, 0.6595], ["O", 0.6619, 0.3201, 0.961], ["O", 0.8232, 0.899, 0.7569], ["O", 0.6916, 0.8557, 0.9606], ["O", 0.6352, 0.0261, 0.7366], ["Sm", 0.2374, 0.0444, 0.8069], ["O", 0.6509, 0.2936, 0.8003], ["O", 0.4085, 0.5373, 0.8723], ["O", 0.3751, 0.199, 0.6584], ["O", 0.1572, 0.8596, 0.6569], ["O", 0.0359, 0.892, 0.7824], ["Sm", 0.7362, 0.1895, 0.6997], ["O", 0.6537, 0.657, 0.9112], ["O", 0.8011, 0.6286, 0.9601], ["O", 0.2906, 0.6344, 0.9618], ["O", 0.2886, 0.0026, 0.7083], ["Si", 0.8534, 0.4981, 0.6661], ["Sm", 0.3507, 0.6224, 0.8342], ["Sm", 0.3112, 0.8981, 0.8676], ["O", 0.0901, 0.2534, 0.775], ["Si", 0.8647, 0.5343, 0.8842], ["O", 0.8591, 0.2561, 0.8826], ["Sm", 0.7913, 0.4679, 0.7508], ["Si", 0.9539, 0.8688, 0.7518], ["O", 0.5527, 0.4079, 0.8354], ["Sm", 0.3396, 0.294, 0.863], ["Si", 0.4912, 0.9853, 0.9251]]}, "definitions": "The barrier for holes is the channel's valence edge less the insulator's, and that for electrons is the insulator's conduction edge less the channel's. By our own rule, the glass's valence edge passes over one filled level for every 20 anions, which in oxides usually puts it 0.2 to 0.7 eV under the highest, and with nitrogen can put it further. Its conduction edge passes over up to as many empty levels that are spread over fewer than ten atoms.", "run_times": ["r²SCAN and HSE06 on the channel's crystal in our DFT code (4 atoms): 11 s on 16 vCPUs (Intel Xeon).", "melt, quench and vibrations of the glass with PET-MAD, 6 runs (98 atoms): 965 to 2,039 s each on 4 vCPUs (AMD EPYC, Intel Xeon).", "r²SCAN relaxation of the glass in our DFT code, 6 runs (98 atoms): 148 to 1,023 s each on 16 vCPUs (Intel Xeon).", "levels of the glass in our DFT code, once with HSE06 and twice with dielectric-dependent PBE0, 6 runs (98 atoms): 251 to 638 s each on 16 vCPUs (Intel Xeon).", "melt and quench of the insulator on the channel with PET-MAD, 10 runs (283 atoms): 1,147 to 3,467 s each on 16 vCPUs (AMD EPYC).", "r²SCAN relaxation of the stack in our DFT code, 10 runs (373 atoms): 385 to 1,475 s each on 16 vCPUs (AMD EPYC, Intel Xeon)."]}